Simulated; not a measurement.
{"material": "amorphous La₄₁Hf₃₆Ti₂₃ oxide", "family": "amorphous high-κ oxides", "design": {"base": "La", "second": "Ti", "second_percent": 23, "third": "Hf", "third_percent": 36, "fourth": null, "fourth_percent": 0, "nitrogen": 0}, "nominal_atomic_percent": {"Hf": 12.88, "La": 14.67, "O": 64.22, "Ti": 8.23}, "method": "One cell of this glass, which learned potentials quenched from the melt and DFT then relaxed. One cell's values scatter about the glass's. Springs kept the hot anions from pairing. So fast a quench leaves more disorder than a real glass has, and the composition may really crystallise or unmix. VASP then calculated the cells in r²SCAN+rVV10 at one k-point, without spin. A cell counts as relaxed if no force is over 0.15 eV/Å. A learned potential proposes how the ions follow a strain or a field, and directions in which it slides are pinned. That can leave one cell's modulus a fifth too high. The moduli are Voigt's averages, an upper bound. Neighbours are counted within 1.32 times the cation's usual distance to its three nearest anions, and their means are over the cations. The mean bond length averages each kind of bond's median. The formation energy is from the elements' crystals and molecules, whose runs had their own cutoff and k-meshes, with no correction. The electrons' responses are plain r²SCAN's. The spectrum is of independent electrons on a finer mesh, with the empty bands raised by HSE06's shift. Tauc's line is fitted where α is 30,000 to 200,000 per cm, and no gap is given where it ends well below the cells' lowest transitions. The index is at 633 nm, from ε∞ in a finite field, with that spectrum's dispersion.", "check_against_measurements": {"summary": "Against measurements on dense films and bulk glasses of oxides and oxynitrides, this method's mean error, and its root-mean-square error in a change, were: density 1% low and 5% (45 cases); Young's modulus 18% low and 21% (29 cases); index 1% high and 3% (34 cases); dielectric constant κ 3% low and 37% (76 cases); Tauc gap 13% low and 23% (31 cases, and 1 with no value). Over amorphous materials of all sorts, they were 1% high and 2% for 50 bond lengths, and 1% high and 13% for 53 coordination numbers. No formation energy or thermal conductivity was compared.", "properties": {"density": {"bar": "met", "least_change_taken_as_resolved": "12%"}, "Young's modulus": {"bar": "missed, with an error in a change of 21% (23% among films), against a bar of 11% and 64% for predicting no change", "least_change_taken_as_resolved": "26%"}, "refractive index": {"bar": "missed, with an error in a change of 4.1% among films, against a bar of 3.5% and 19% for predicting no change", "least_change_taken_as_resolved": "7%"}, "dielectric constant κ": {"bar": "missed, with an error in a change of 37% (45% among films), against a bar of 15% and 90% for predicting no change", "least_change_taken_as_resolved": "57%"}, "Tauc gap": {"bar": "missed, with an error in a change of 23%, against a bar of 9% and 39% for predicting no change", "least_change_taken_as_resolved": "26%"}, "mean bond length": {"bar": "missed, with an error in a change of 2.7% among films, against a bar of 2% and 22% for predicting no change", "least_change_taken_as_resolved": "4%"}, "mean coordination number": {"bar": "missed, with an error in a change of 13% (15% among films), against a bar of 10% and 69% for predicting no change", "least_change_taken_as_resolved": "17%"}}}, "known_limit": "In the comparison with measurements, five of nine films with much La or Zr had a calculated κ of 1.6 to 1.8 times the measured one, though two of LaLuO₃ had a third too little. So a rise in κ that comes from adding either may not be real.", "atoms_in_the_cell": {"Hf": 13, "La": 14, "O": 63, "Ti": 8}, "density_g_per_cm3": 6.752, "youngs_modulus_gpa": 101.78, "mean_coordination": 6.286, "mean_bond_length_angstrom": 2.25, "formation_energy_ev_per_atom": -3.674, "static_dielectric_constant": 19.181, "refractive_index": 2.082, "tauc_gap_ev": 4.694, "bulk_modulus_gpa": 93.051, "shear_modulus_gpa": 38.621, "electronic_dielectric_constant": 4.192, "hse06_gap_between_levels_at_gamma_ev": 4.64, "failures": [], "structure_from_the_learned_potential": {"cubic_cell_side_angstrom": 11.175, "positions_angstrom": {"Hf": [[9.088, 2.413, 4.823], [2.479, 7.205, 5.409], [9.843, 0.279, 2.667], [1.384, 10.415, 0.489], [6.305, 2.317, 3.614], [5.864, 4.952, 5.659], [3.824, 0.153, 8.898], [9.994, 0.46, 10.408], [0.411, 4.326, 5.797], [4.371, 1.009, 1.305], [6.649, 10.269, 2.696], [10.773, 7.909, 6.549], [5.363, 7.696, 3.784]], "La": [[3.116, 4.669, 2.996], [5.039, 8.095, 7.54], [0.503, 0.245, 6.63], [6.676, 2.204, 10.435], [4.624, 8.558, 0.649], [1.825, 3.069, 10.944], [8.296, 10.218, 5.711], [6.35, 5.027, 1.631], [8.561, 8.111, 0.674], [0.683, 6.676, 1.504], [7.584, 5.643, 9.353], [1.942, 8.057, 9.168], [9.703, 3.705, 1.367], [3.978, 10.746, 4.953]], "O": [[4.601, 9.34, 2.89], [3.727, 10.198, 7.274], [3.67, 4.674, 0.584], [8.142, 3.213, 8.482], [8.233, 1.296, 6.472], [2.958, 7.047, 7.352], [7.877, 0.854, 3.672], [10.502, 1.236, 8.58], [11.014, 7.21, 8.409], [1.964, 6.662, 3.435], [9.827, 6.172, 10.704], [8.694, 9.863, 2.398], [5.664, 1.241, 5.538], [10.536, 9.868, 11.09], [6.427, 6.154, 7.158], [7.985, 3.416, 3.028], [7.872, 3.998, 0.062], [5.128, 3.531, 6.983], [4.645, 6.586, 2.263], [5.197, 0.645, 3.177], [1.808, 8.39, 0.426], [0.622, 11.155, 2.342], [2.727, 1.581, 7.789], [4.059, 1.568, 10.554], [3.236, 10.59, 1.097], [1.929, 0.825, 4.731], [1.368, 5.877, 10.236], [6.679, 8.317, 2.059], [6.007, 10.925, 0.854], [9.276, 1.303, 0.911], [5.123, 3.876, 3.924], [10.589, 2.563, 6.305], [7.658, 8.592, 9.753], [10.147, 0.311, 4.757], [6.532, 9.327, 4.549], [4.125, 7.073, 9.861], [6.855, 6.578, 0.088], [6.982, 6.134, 4.172], [10.604, 4.689, 7.686], [10.481, 2.237, 3.185], [5.76, 1.152, 8.368], [9.437, 6.31, 2.475], [0.686, 1.081, 11.022], [5.102, 9.807, 9.599], [2.665, 2.092, 2.128], [4.306, 6.068, 4.99], [6.844, 9.736, 7.446], [10.149, 9.719, 7.095], [5.745, 2.609, 1.567], [2.31, 4.129, 6.437], [7.254, 3.347, 5.464], [0.609, 6.295, 5.73], [0.864, 4.428, 1.453], [9.714, 4.564, 4.794], [4.075, 8.469, 5.254], [3.006, 4.092, 9.1], [9.277, 7.566, 5.212], [1.256, 8.837, 5.914], [2.181, 10.389, 9.681], [1.326, 3.458, 4.146], [5.637, 4.46, 9.822], [8.058, 0.28, 9.781], [10.681, 3.619, 9.919]], "Ti": [[1.285, 1.764, 3.359], [6.555, 1.98, 6.876], [10.984, 5.555, 9.454], [6.93, 10.102, 9.188], [9.904, 2.974, 8.246], [8.861, 6.105, 4.175], [4.067, 5.244, 10.111], [3.368, 3.256, 7.522]]}}, "structure_relaxed_by_dft": {"cubic_cell_side_angstrom": 11.163, "positions_angstrom": {"Hf": [[9.073, 2.417, 4.817], [2.478, 7.192, 5.409], [9.833, 0.284, 2.667], [1.388, 10.392, 0.486], [6.296, 2.308, 3.612], [5.86, 4.946, 5.651], [3.818, 0.17, 8.888], [9.992, 0.441, 10.397], [0.396, 4.327, 5.792], [4.352, 1.014, 1.308], [6.643, 10.264, 2.681], [10.762, 7.907, 6.537], [5.366, 7.686, 3.781]], "La": [[3.118, 4.652, 2.998], [5.045, 8.092, 7.536], [0.512, 0.239, 6.628], [6.669, 2.184, 10.449], [4.619, 8.531, 0.642], [1.826, 3.073, 10.918], [8.279, 10.206, 5.713], [6.354, 5.016, 1.64], [8.557, 8.087, 0.674], [0.704, 6.654, 1.48], [7.565, 5.616, 9.344], [1.94, 8.04, 9.152], [9.7, 3.699, 1.362], [3.982, 10.733, 4.955]], "O": [[4.602, 9.329, 2.879], [3.703, 10.2, 7.264], [3.664, 4.679, 0.582], [8.133, 3.204, 8.471], [8.218, 1.3, 6.461], [2.956, 7.024, 7.343], [7.868, 0.857, 3.657], [10.501, 1.229, 8.569], [10.997, 7.192, 8.392], [1.958, 6.639, 3.435], [9.808, 6.168, 10.702], [8.687, 9.854, 2.382], [5.663, 1.251, 5.529], [10.527, 9.831, 11.079], [6.43, 6.159, 7.156], [7.971, 3.421, 3.027], [7.865, 3.989, 0.06], [5.11, 3.539, 6.967], [4.645, 6.578, 2.265], [5.187, 0.637, 3.169], [1.841, 8.37, 0.426], [0.625, 11.156, 2.331], [2.7, 1.591, 7.789], [4.036, 1.572, 10.546], [3.236, 10.574, 1.1], [1.941, 0.83, 4.72], [1.355, 5.869, 10.233], [6.678, 8.297, 2.063], [6.014, 10.938, 0.839], [9.281, 1.304, 0.905], [5.116, 3.865, 3.942], [10.574, 2.56, 6.297], [7.644, 8.568, 9.743], [10.135, 0.299, 4.748], [6.522, 9.336, 4.542], [4.138, 7.06, 9.822], [6.82, 6.567, 0.077], [6.973, 6.118, 4.161], [10.594, 4.677, 7.68], [10.466, 2.237, 3.192], [5.732, 1.168, 8.365], [9.419, 6.32, 2.458], [0.696, 1.066, 10.993], [5.09, 9.805, 9.589], [2.667, 2.102, 2.124], [4.303, 6.064, 4.995], [6.832, 9.737, 7.452], [10.136, 9.711, 7.093], [5.724, 2.612, 1.578], [2.304, 4.152, 6.427], [7.251, 3.352, 5.466], [0.605, 6.294, 5.722], [0.869, 4.407, 1.46], [9.702, 4.571, 4.78], [4.073, 8.459, 5.245], [3.003, 4.103, 9.082], [9.249, 7.555, 5.221], [1.266, 8.836, 5.929], [2.173, 10.372, 9.667], [1.32, 3.46, 4.148], [5.634, 4.415, 9.805], [8.056, 0.28, 9.772], [10.666, 3.612, 9.915]], "Ti": [[1.288, 1.776, 3.355], [6.548, 1.993, 6.876], [10.961, 5.554, 9.445], [6.925, 10.087, 9.201], [9.898, 2.96, 8.232], [8.852, 6.109, 4.163], [4.084, 5.234, 10.096], [3.356, 3.259, 7.507]]}}, "run_times": ["melt and quench on the learned potential PET-MAD-S 1.6 (with VASP's single points, to correct its pressure), 6 runs (98 to 103 atoms): 8,024 to 16,709 s each on 4 vCPUs (AMD EPYC).", "r²SCAN+rVV10 relaxation in VASP, 6 runs (98 to 103 atoms): 367 to 2,422 s each on 16 vCPUs (AMD EPYC, Intel Xeon).", "r²SCAN response to a field in VASP, 4 runs (98 to 103 atoms): 1,535 to 4,609 s each on 16 vCPUs (AMD EPYC, Intel Xeon).", "r²SCAN+rVV10 force constants in VASP, 4 runs (98 to 103 atoms): 903 to 1,500 s each on 16 vCPUs (AMD EPYC, Intel Xeon).", "r²SCAN+rVV10 elastic constants in VASP, 6 runs (98 to 103 atoms): 2,072 to 3,828 s each on 16 vCPUs (AMD EPYC).", "HSE06 levels in VASP, 4 runs (98 to 103 atoms): 394 to 582 s each on 16 vCPUs (AMD EPYC, Intel Xeon).", "r²SCAN optical spectrum in VASP, 4 runs (98 to 103 atoms): 975 to 1,465 s each on 16 vCPUs (AMD EPYC, Intel Xeon)."]}